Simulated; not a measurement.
{"formula": "Ce2UNpN4", "space_group": "P2/m", "property": "orbital make-up of the electronic states", "method": {"name": "r²SCAN, with Löwdin's projections of the states", "program": "our DFT code", "known_error": "In our tests on 61 crystals, our DFT code and VASP agreed within 0.05 eV on a centre and 1 point on a share nine times in ten, but another choice of orbitals often changes a share by 10 to 60% of itself, and typically moves a centre by 0.1 eV, or by 0.3 for an early metal's d and 0.7 for a metal's p."}, "notes": ["Our DFT code projects the states on free atoms' orbitals, made orthogonal by Löwdin's method, and our own script averages over energy, so counts and shares are approximate.", "A shell's centre is the mean energy of the middle 80% of its filled states, over all its element's atoms, and its marks are the means around their 10% and 90% points. Its count includes its share of the bonds, so a formally empty shell has one too.", "What a shell has below the lowest energy that is counted, as in the 2s bands of N, O and F, is left out, so its count can be short.", "Energies are from the Fermi level, and states are counted down to −12 eV. A shell may have gaps between its marks, so its centre is a mean and needn't be a level. Weight in a distant band can pull a mark far out, and the centre too.", "In reality the 5f states of U and Np are much changed by spin–orbit coupling and by correlation, which are left out, so their figures are only a rough guide.", "Densities of states are of both spins, and are converged to about 5%, except beside narrow peaks and in dips. Those at the Fermi level are averaged over about 0.1 eV, so beside a steep edge they take in its tail.", "The rest of the states lies in shells that aren't named, such as most elements' outer s, or in no orbital, as between the atoms. Most metals' empty p shells aren't projected on, so their neighbours' counts and shares take in part of that weight.", "The d shells of Ce, U and Np are wide enough to take in part of the neighbours' states, so their weight in the filled states and at the Fermi level can be too high.", "These states are calculated without spin–orbit coupling, which would split Ce 4f.", "The remaining notes are on the crystal's structure and ground state.", "r²SCAN leaves the 4f electron of trivalent Ce at the Fermi level, which can make an insulator a metal. A partly filled 4f shell has several states in r²SCAN, and a calculation can end in one that is up to 0.1 eV per atom above the lowest.", "A partly filled 5f shell has several states in r²SCAN, and a calculation can end in one that is up to 0.1 eV per atom above the lowest, with another gap and another ranking of the magnetic orders. In our tests, r²SCAN's volumes for metals with moments on uranium, plutonium or americium ran from 6% too small to 15% too large. In our tests against measurement, r²SCAN bound U₂N₃ too strongly, by 0.12 to 0.15 eV per atom, though it had UN's formation energy right.", "The ground state's moments on uranium and neptunium are the spins alone, without the orbital moments that spin–orbit coupling brings. The real moments on uranium and neptunium, and their order, may be quite different, and in many such metals they vanish.", "DFT can miss strong correlation in the 5f bands of uranium and neptunium, so the real states at the Fermi level may be quite different.", "r²SCAN can give a metal moments that are too large, or that the real one lacks, and can choose the wrong order."], "caution": "The crystal's structure or ground state is in some doubt; see the notes after the results.", "structure": {"cell": {"a": 6.096, "b": 3.524, "c": 6.145, "beta": 109.25}, "sites": [["Ce", "1a", 0, 0, 0], ["Ce", "1e", 0.5, 0.5, 0], ["U", "1f", 0, 0.5, 0.5], ["Np", "1g", 0.5, 0, 0.5], ["N", "2m", 0.2319, 0, 0.7226], ["N", "2n", 0.2479, 0.5, 0.2745]], "relaxed_in": "r²SCAN", "starting_structure": "a calculated one from the Alexandria database"}, "values": {"filled_shells": {"Ce 5d": {"electrons_per_atom": 1.8, "centre_eV": -2.52, "lower_mark_eV": -4.7, "upper_mark_eV": -0.4}, "Ce 4f": {"electrons_per_atom": 1.0, "centre_eV": -0.81, "lower_mark_eV": -3.4, "upper_mark_eV": -0.1}, "U 6d": {"electrons_per_atom": 1.9, "centre_eV": -3.53, "lower_mark_eV": -5.0, "upper_mark_eV": -0.9}, "U 5f": {"electrons_per_atom": 2.7, "centre_eV": -1.46, "lower_mark_eV": -3.7, "upper_mark_eV": -0.2}, "Np 6d": {"electrons_per_atom": 1.7, "centre_eV": -3.21, "lower_mark_eV": -4.8, "upper_mark_eV": -0.7}, "Np 5f": {"electrons_per_atom": 3.9, "centre_eV": -1.27, "lower_mark_eV": -3.3, "upper_mark_eV": -0.5}, "N 2p": {"electrons_per_atom": 3.8, "centre_eV": -3.54, "lower_mark_eV": -4.7, "upper_mark_eV": -2.3}}, "states_at_the_fermi_level_per_eV_per_atom": 0.79, "mean_states_per_eV_per_atom_in_ranges_from_the_fermi_level": {"−1.5 to 0 eV": 0.74, "−0.3 to 0 eV": 0.72, "0 to 0.3 eV": 0.88, "0 to 1.5 eV": 2.79}, "shares_at_the_fermi_level_percent": {"Ce 4f": 37, "U 5f": 23, "Np 5f": 16, "Ce 5d": 14, "Np 6d": 4, "U 6d": 3, "N 2p": 1, "the rest": 1}, "states_at_the_fermi_level_per_eV_per_atom_of_its_element": {"Ce 5d": 0.43, "Ce 4f": 1.17, "U 6d": 0.2, "U 5f": 1.46, "Np 6d": 0.26, "Np 5f": 0.99, "N 2p": 0.022}}, "ground_state": {"method": "r²SCAN", "program": "our DFT code", "energy_above_hull_meV_per_atom": 0, "magnetic_order": "antiferromagnetic", "kind_of_order_is_decided_in_this_method": false}, "notes_on_the_results": {"notes": ["Within 1.5 eV of the Fermi level the density of states, per eV and atom and averaged over about 0.1 eV, is highest (4.63) at +1.00 eV. Within 1.5 eV of the Fermi level it is lowest (0.21) at the lower end of that range.", "The remaining notes are on the crystal's structure and ground state.", "The magnetic order is undecided, since the lowest states are too close to rank with confidence."]}, "run_times": {"this_property": ["Our DFT code, r²SCAN single point with density of states (16 atoms, 180 k-points, 1,254-point k-mesh for the density of states, spin-polarised): 12 min on 16 vCPUs (Intel Xeon)."]}}